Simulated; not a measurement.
{"formula": "Y3ONS2", "space_group": "C2/m", "property": "point defect", "of": {"defect": "Y vacancy", "site": ["Y", "4i", 0.1967, 0, 0.672]}, "method": {"name": "DD-RSH-CAM supercell at one k-point, with the atoms held where r²SCAN left them after a search in PBEsol, and corrected for its size", "program": "VASP 6.6.1, with our DFT code for the band gap and the permittivities, and pydefect 0.10.1 for the correction"}, "notes": ["At a charge of −1 or above, the vacancy's holes can bond the anions around it in many ways. So further starting structures brought those anions together, or moved one towards the empty site. The most promising new structures, if any, were also relaxed in r²SCAN, and count where it finds them clearly lower. A still lower one isn't ruled out.", "Only the nearest neighbours are listed, so longer bonds may be left out.", "In our tests on nine oxides of Zn, Cd or main-group metals, DD-RSH-CAM's gap was always wider than the measured one, by 0.7 eV on average. So this gap may be too wide, and levels may lie nearer one edge or both than is given.", "The remaining notes are on the crystal's structure and ground state.", "The gap in r²SCAN is typically 20 to 30% too narrow, by our tests."], "caution": "Some of these results are doubtful; see the notes after them.", "values": {"host_band_gap_eV": 3.81, "stable_charges": null, "transition_levels": [{"charges": "+3/+2", "above_valence_band_eV": 0.86, "below_conduction_band_eV": 2.95}, {"charges": "+2/+1", "above_valence_band_eV": 1.18, "below_conduction_band_eV": 2.62}, {"charges": "+1/0", "above_valence_band_eV": 1.79, "below_conduction_band_eV": 2.02}, {"charges": "0/-2", "above_valence_band_eV": null, "below_conduction_band_eV": null}, {"charges": "-2/-3", "above_valence_band_eV": 2.42, "below_conduction_band_eV": 1.39}]}, "structure": {"cell": {"a": 15.134, "b": 3.825, "c": 9.522, "beta": 99.54}, "sites": [["Y", "4i", 0.0524, 0, 0.2625], ["Y", "4i", 0.1967, 0, 0.672], ["Y", "4i", 0.3895, 0, 0.0555], ["O", "4i", 0.4599, 0, 0.8613], ["N", "4i", 0.0951, 0, 0.8055], ["S", "4i", 0.2152, 0, 0.1519], ["S", "4i", 0.3648, 0, 0.5302]], "relaxed_in": "r²SCAN", "starting_structure": "a calculated one, made by putting other elements into a structure from the Materials Project or the Crystallography Open Database and relaxing it with the learned potential PET-OMat"}, "ground_state": {"method": "r²SCAN", "program": "our DFT code", "energy_above_hull_meV_per_atom": 7, "magnetic_order": "none"}, "notes_on_the_results": {"notes": ["Charges from +3 to −3 were calculated, in a supercell of 56 atoms whose images lie 9.5 Å apart. There, at one mean-value k-point, away from Γ, VASP relaxed 34 defect structures with PBEsol, and then, with r²SCAN, the best at each charge that the defect held. A relaxation stops, often at its first step in the second functional, once it is predicted to gain under 4 meV more in the first or 8 meV in the second, and that gain is counted. One that runs out of steps may have up to 50 meV left. The size correction (after Kumagai and Oba) uses a static permittivity of 12.4 to 14.9 by axis. Of three sites it is on the one that is lowest at a charge of −3, by 0.70 and 1.50 eV in PBEsol. Its other charges were started only there, and on another site its levels may differ.", "VASP then ran DD-RSH-CAM on seven of the defect's structures and on the perfect cell, with the atoms held. Those are the states that were stable in r²SCAN or might become so, and the hybrid hasn't tested any other charge. The valence-band top is the perfect cell's highest level, moved by r²SCAN's step from its k-point to the true top, and the gap of 3.8 eV is DD-RSH-CAM's by our DFT code. DD-RSH-CAM's share of exact exchange falls from 100% at short range to 18% at long range, which is the inverse of the crystal's electronic permittivity, and is half way between at 0.4 Å.", "The study in r²SCAN has these doubts. The closed shell at a charge of −1 came out unstable beside a stable open one, from whose structure it wasn't started. So a lower form or spin of it may have been missed, and its energy and levels aren't settled. That charge may be the lowest in mid-gap, so the energy there isn't settled. The hybrid ran only on its structures, so a level beside a charge of −1 isn't settled here either.", "As the Fermi level rises through the gap, the defect's charge seems to go from +3 to +2, then +1, then 0, then −2, then −3. (+3/+2) lies 0.86 eV above the valence-band top and 2.95 eV below the conduction-band bottom. (+2/+1) lies 1.18 eV above the valence-band top and 2.62 eV below the conduction-band bottom. (+1/0) lies 1.79 eV above the valence-band top and 2.02 eV below the conduction-band bottom. (0/−2) isn't settled, and came out 1.86 eV above the valence-band top and 1.95 eV below the conduction-band bottom. It takes more than one electron at once (negative U), and there the charge −1 lies 0.35 eV higher. (−2/−3) lies 2.42 eV above the valence-band top and 1.39 eV below the conduction-band bottom.", "Counting from the valence-band top, the study from r²SCAN's energies, in HSE06's gap of 3.2 eV, has (+3/+2) at 0.48 eV; (+2/+1) at 0.76 eV; (+1/0) at 1.37 eV; (0/−2) at 1.38 eV; (−2/−3) at 1.85 eV. That puts (+3/+2) 2.75 eV, (+2/+1) 2.48 eV, (+1/0) 1.87 eV, (0/−2) 1.86 eV and (−2/−3) 1.39 eV below HSE06's conduction-band bottom. Not all of that study's levels are settled.", "At a charge of −3, its nearest N (at first 2.15 Å away) moves about 0.35 Å outwards. At a charge of −2, with one unpaired electron and 78% of the atoms' spin on one N, its nearest N (at first 2.15 Å away) moves about 0.2 Å outwards. At a charge of 0, with one unpaired electron and 74% of the atoms' spin on one S and one N, one S atom nearby moves 2.0 Å towards the site, and then has 1 N at 1.65 Å. At a charge of +1, one S atom nearby moves 2.3 Å, into the empty site, and then has 1 N at 1.63 Å and 1 S at 2.27 Å. At a charge of +2, with one unpaired electron and 80% of the atoms' spin on one N and one S, one S atom nearby moves 2.6 Å, into the empty site, and then has 1 N at 1.57 Å and 1 S at 2.21 Å.", "At a charge of +2, DD-RSH-CAM leaves a force of 1.4 eV/Å, net of any in the perfect cell, on an atom, so that state might gain up to some tenths of an eV by relaxing."], "on_the_method": {"known_error": "This sort of defect wasn't checked systematically, but donors' levels deeper than 0.1 eV were 0.4 eV from measured ones on average, and anion vacancies' 0.2 eV."}}, "run_times": {"this_property": ["Our DFT code, r²SCAN DFPT permittivity and Born charges with their ground state (14 atoms, 60 k-points, further k-points of its own for the field's response): 26 s on 16 vCPUs (Intel Xeon).", "Our DFT code, RPA@r²SCAN dielectric matrix at one q-point with its ground state (14 atoms, 3 k-points, 1,134 empty bands, 150 eV screening cutoff): 13 s on 16 vCPUs (AMD EPYC).", "Our DFT code, DD-RSH-CAM single point (14 atoms, 36 k-points): 79 s on 16 vCPUs (AMD EPYC).", "Our DFT code, DD-RSH-CAM's screened stand-in single point with band energies (14 atoms, 36 k-points, bands at 3 k-points): 68 s on 16 vCPUs (AMD EPYC).", "Our DFT code, r²SCAN single point (14 atoms, 36 k-points): 8 s on 4 vCPUs (AMD EPYC).", "Our DFT code, HSE06 single point with band energies (14 atoms, 36 k-points, bands at 3 k-points): 80 s on 16 vCPUs (AMD EPYC).", "Our DFT code, r²SCAN single point with band energies (14 atoms, 81 k-points, bands at 4 k-points): 13 s on 4 vCPUs (AMD EPYC).", "Our DFT code, r²SCAN DFPT Γ-point phonons, permittivity and Born charges with their ground state (14 atoms, 60 k-points, further k-points of its own for the field's response): 60 s on 16 vCPUs (AMD EPYC).", "pydefect, finite-size charge corrections, 45 runs: 2 to 3 s each on 4 vCPUs, summing to 1.8 min.", "Its runs, timed or not, include those on the perfect crystal, and the semilocal search for the defect's structures."]}}